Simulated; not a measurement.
{"material": "amorphous Si₃₈Y₃₃Sr₂₀Ti₉ oxide", "family": "silicate, aluminate and oxynitride glasses", "design": {"Al": 0, "Mg": 0, "Sr": 20, "La": 0, "Y": 33, "Sc": 0, "Ta": 0, "Ti": 9, "nitrogen": 0}, "nominal_atomic_percent": {"Si": 14.42, "Y": 12.52, "Sr": 7.59, "Ti": 3.42, "O": 62.05}, "method": "A learned potential (a NEP fitted to r²SCAN) cooled 16 melts of about 400 atoms from 3610 K at 7 K/ps in LAMMPS. Anions were kept from pairing in the melts, and any percentage of N in the name is of the anions. The densities and neighbours are the potential's, at 300 K, over the 16 that stayed amorphous. The mean coordination counts the anions around a cation, which lie within 2.1 Å of Si, 3.3 Å of Sr, 2.55 Å of Ti and 3 Å of Y. The neighbours are counted in the same way. The rest are means over small cells, which the potential quenched faster. r²SCAN in the DFT code relaxed the atoms without spin, in a cell whose volume the potential had set, and HSE06 was run on the result. A gap lies between a cell's highest filled and lowest empty levels at Γ, so tail and defect states count. The formation energy is from the elements' crystals and O₂ and N₂ molecules, with no correction. The quench is many orders of magnitude faster than any real melt's, and the glass has no hydrogen or pores, so a deposited film may be denser or lighter. This composition may crystallise or unmix when it is really melted.", "check_against_measurements": {"summary": "This method's density was compared with 56 measurements on bulk silicate, aluminate and oxynitride glasses, of which 23 were new after the potential's last refit. It was 4% low on average and 11% low at worst, in the only glass with Ta, and a change between two glasses was off by 3.7% (root mean square). Only one glass had Ti, and every one with nitrogen also had Mg, Sr, Sc, Y or La. The number density is the same quantity over the known mean mass, so it has the same errors. No deposited film was compared, and nor was any gap, formation energy or coordination number.", "properties": {"density": {"bar": "met", "least_change_taken_as_resolved": "8%"}, "number density": {"bar": "met", "least_change_taken_as_resolved": "8%"}}}, "density_g_per_cm3": {"mean": 3.914, "standard_error": 0.009}, "atoms_per_nm3": {"mean": 70.59, "standard_error": 0.162}, "mean_coordination": {"mean": 5.624, "standard_error": 0.014}, "formation_energy_ev_per_atom": {"mean": -3.349, "standard_error": 0.004}, "r2scan_gap_ev": {"mean": 3.539, "standard_error": 0.131}, "hse06_gap_ev": {"mean": 4.878, "standard_error": 0.141}, "each_glass_density_g_per_cm3": [3.929, 3.885, 3.928, 3.863, 3.873, 3.93, 3.89, 3.961, 3.898, 3.89, 3.971, 3.913, 3.852, 3.935, 3.973, 3.932], "neighbours": {"Si": {"O": {"number": 4.0, "distance_angstrom": 1.638}}, "Sr": {"O": {"number": 7.433, "distance_angstrom": 2.691}}, "Ti": {"O": {"number": 4.982, "distance_angstrom": 1.939}}, "Y": {"O": {"number": 6.574, "distance_angstrom": 2.361}}}, "small_cells": {"asked": 6, "relaxed": 6, "with_hse06": 6, "whose_relaxation_ended_early": 0, "with_crystalline_order": 0}, "run_times": ["a learned potential's quench at 7 K/ps in LAMMPS, 4 melts to a run, 4 runs (398 to 401 atoms): 2,452 to 2,539 s each on 4 vCPUs (Intel Xeon).", "a learned potential's quench of 6 small cells in LAMMPS (79 atoms): 199 s on 4 vCPUs (AMD EPYC).", "r²SCAN relaxation, 6 runs (79 to 82 atoms): 21 to 157 s each on 16 vCPUs (AMD EPYC, Intel Xeon).", "r²SCAN single point, 6 runs (79 to 82 atoms): 7 to 10 s each on 16 vCPUs (AMD EPYC).", "HSE06 single point, 6 runs (79 to 82 atoms): 13 to 31 s each on 16 vCPUs (AMD EPYC, Intel Xeon)."]}